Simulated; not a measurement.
{"formula": "C14H18Cl2N2O2Pd", "space_group": "P2_1/c", "property": "Bader charges", "method": {"name": "r²SCAN+rVV10, with Bader's analysis of the density", "program": "our DFT code", "known_error": "In our tests on over 100 crystals, our DFT code's and VASP's mean charges of an element differed by 0.01 e in the median, and by about 0.3 e at most, in perchlorates, where our DFT code's match a calculation with all the electrons."}, "notes": ["Sites are numbered by element in the order of the structure's list, and are given only where an element's atoms differ by 0.05 e or more.", "A Bader charge is not an oxidation state: in a salt it's usually smaller, and in an alloy it also counts how the atoms share the space.", "Our own script averages the atoms' charges, and gives any maximum of the density on a bond between two like atoms of a non-metal or metalloid to those atoms.", "The remaining notes are on the crystal's structure and ground state.", "In a crystal of molecules, the gap in r²SCAN+rVV10 was typically 35 to 45% narrower than by G₀W₀ in our tests."], "structure": {"cell": {"a": 4.744, "b": 5.906, "c": 27.047, "beta": 94.05}, "sites": [["N", "4e", 0.1239, 0.2104, 0.9449], ["H", "4e", -0.009, 0.0256, 0.2511], ["H", "4e", 0.0159, 0.5196, 0.8164], ["H", "4e", 0.0168, 0.0946, 0.1253], ["H", "4e", 0.18, 0.1352, 0.46], ["H", "4e", 0.2173, 0.0637, 0.5713], ["H", "4e", 0.2688, 0.6448, 0.7783], ["H", "4e", 0.3027, 0.1365, 0.9336], ["H", "4e", 0.3875, 0.049, 0.1944], ["H", "4e", 0.4158, 0.6098, 0.8614], ["Pd", "2a", 0, 0, 0], ["C", "4e", 0.0883, 0.7352, 0.5949], ["C", "4e", 0.1358, 0.0036, 0.2837], ["C", "4e", 0.1393, 0.5605, 0.6292], ["C", "4e", 0.2518, 0.5698, 0.0986], ["C", "4e", 0.3467, 0.5848, 0.6674], ["C", "4e", 0.4604, 0.5441, 0.137], ["C", "4e", 0.4947, 0.2157, 0.3279], ["O", "4e", 0.3039, 0.2035, 0.2881], ["Cl", "4e", 0.3101, 0.7339, 0.9725]], "relaxed_in": "r²SCAN+rVV10", "starting_structure": "a measured one from the Crystallography Open Database"}, "values": {"mean_charges_e": {"N": -1.12, "H": 0.15, "Pd": 0.7, "C": 0.17, "O": -1.16, "Cl": -0.59}, "charges_of_unlike_sites_e": {"H1": 0.06, "H2": 0.05, "H3": 0.07, "H4": 0.46, "H5": 0.1, "H6": 0.03, "H7": 0.44, "H8": 0.06, "H9": 0.06, "C1": 0.32, "C2": 0.45, "C3": -0.02, "C4": -0.02, "C5": -0.02, "C6": -0.03, "C7": 0.51}, "mean_basin_volumes_Å3": {"N": 11.1, "H": 5.9, "Pd": 19.3, "C": 10.1, "O": 14.7, "Cl": 29.3}}, "ground_state": {"method": "r²SCAN+rVV10", "program": "our DFT code", "energy_above_hull_meV_per_atom": 201, "magnetic_order": "none"}, "run_times": {"this_property": ["Our DFT code, r²SCAN+rVV10 single point with Bader charges (78 atoms, 56 k-points): 59 s on 16 vCPUs (Intel Xeon)."]}}